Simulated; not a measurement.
{"formula": "Ba2GaPuS5", "space_group": "Cmc2_1", "property": "orbital make-up of the electronic states", "method": {"name": "r²SCAN+rVV10, with Löwdin's projections of the states", "program": "our DFT code", "known_error": "In our tests on 61 crystals, our DFT code and VASP agreed within 0.05 eV on a centre and 1 point on a share nine times in ten, but another choice of orbitals often changes a share by 10 to 60% of itself, and typically moves a centre by 0.1 eV, or by 0.3 for an early metal's d and 0.7 for a metal's p."}, "notes": ["Our DFT code projects the states on free atoms' orbitals, made orthogonal by Löwdin's method, and our own script averages over energy, so counts and shares are approximate.", "A shell's centre is the mean energy of the middle 80% of its filled states, over all its element's atoms, and its marks are the means around their 10% and 90% points. Its count includes its share of the bonds, so a formally empty shell has one too.", "Energies are from the valence-band top, and states are counted down to −12 eV, or −17 for Ba 5p, Ga 4s, Ga 4p, Pu 6d and S 3p. A shell may have gaps between its marks, so its centre is a mean and needn't be a level. Weight in a distant band can pull a mark far out, and the centre too.", "In reality the 5f states of Pu are much changed by spin–orbit coupling and by correlation, which are left out, so their figures are only a rough guide.", "The shares of the highest filled and the lowest empty state are means over any states that are degenerate with them. Those within 0.3 eV can differ, since a flatter band nearby can outweigh that state.", "The rest of the states lies in shells that aren't named, such as most elements' outer s, or in no orbital, as between the atoms. Most metals' empty p shells aren't projected on, so their neighbours' counts and shares take in part of that weight.", "The empty d shell of Ba is projected on for the shares, and not for the counts.", "The d shells of Ba and Pu are wide enough to take in part of the neighbours' states, so their weight in the filled states can be too high.", "These states are calculated without spin–orbit coupling, which would split Ba 5p.", "The remaining notes are on the crystal's structure and ground state.", "A partly filled 5f shell has several states in r²SCAN, and a calculation can end in one that is up to 0.1 eV per atom above the lowest, with another gap and another ranking of the magnetic orders.", "r²SCAN puts the filled 5f levels of plutonium too high and the empty ones too low, so the real gap may be much wider than r²SCAN's.", "The ground state's band edges weren't searched for again with spin–orbit coupling, so its gap with that may be too wide. The ground state's two gaps alone don't show whether spin–orbit coupling has inverted the bands.", "With spin–orbit coupling a gap in r²SCAN+rVV10 is usually too narrow, unless the bands are inverted, so it needn't be nearer the real one than the gap without.", "r²SCAN+rVV10 can choose the wrong magnetic order, or give one to a crystal that really has none."], "caution": "The crystal's structure or ground state is in some doubt; see the notes after the results.", "structure": {"cell": {"a": 4.094, "b": 18.024, "c": 12.912}, "sites": [["Ba", "4a", 0, 0.1173, 0], ["Ba", "4a", 0, 0.1289, 0.3538], ["Ga", "4a", 0, 0.4454, 0.2609], ["Pu", "4a", 0, 0.2002, 0.6571], ["S", "4a", 0, 0.0377, 0.6657], ["S", "4a", 0, 0.2967, 0.015], ["S", "4a", 0, 0.3207, 0.3086], ["S", "4a", 0, 0.3485, 0.6744], ["S", "4a", 0, 0.4961, 0.9119]], "relaxed_in": "r²SCAN+rVV10", "starting_structure": "a calculated one from the Alexandria database"}, "values": {"filled_shells": {"Ba 5p": {"electrons_per_atom": 6.0, "centre_eV": -12.9, "lower_mark_eV": -13.7, "upper_mark_eV": -11.7}, "Ga 4s": {"electrons_per_atom": 1.0, "centre_eV": -8.41, "lower_mark_eV": -14.2, "upper_mark_eV": -5.8}, "Ga 4p": {"electrons_per_atom": 1.7, "centre_eV": null, "lower_mark_eV": null, "upper_mark_eV": -3.4}, "Pu 6d": {"electrons_per_atom": 2.1, "centre_eV": null, "lower_mark_eV": null, "upper_mark_eV": -2.2}, "Pu 5f": {"electrons_per_atom": 5.3, "centre_eV": -0.58, "lower_mark_eV": -2.2, "upper_mark_eV": 0.0}, "S 3p": {"electrons_per_atom": 4.9, "centre_eV": -2.81, "lower_mark_eV": -4.8, "upper_mark_eV": -1.8}}, "shares_within_0.3_eV_of_the_valence_band_top_percent": {"Pu 5f": 92, "S 3p": 5, "Ba 5d": 1, "the rest": 1}, "shares_within_0.3_eV_of_the_conduction_band_bottom_percent": {"Ga 4s": 30, "Ga 4p": 20, "S 3p": 18, "Pu 5f": 10, "Ba 5d": 6, "Pu 6d": 2, "the rest": 14}, "shares_of_the_highest_filled_state_percent": {"Pu 5f": 98, "S 3p": 1}, "shares_of_the_lowest_empty_state_percent": {"Ga 4s": 31, "Ga 4p": 19, "S 3p": 15, "Pu 5f": 8, "Ba 5d": 6, "Pu 6d": 2, "the rest": 18}}, "ground_state": {"method": "r²SCAN+rVV10", "program": "our DFT code", "energy_above_hull_meV_per_atom": 25, "magnetic_order": "antiferromagnetic", "kind_of_order_is_decided_in_this_method": false}, "notes_on_the_results": {"notes": ["Part of Ga 4p lies far down, among the s bands, which pull its lower mark down to −13.6 eV, and can pull its centre too, which comes out at −6.96 eV, so neither is given as a value.", "Part of Pu 6d lies far down, among the s bands, which pull its lower mark down to −13.2 eV, and can pull its centre too, which comes out at −5.22 eV, so neither is given as a value.", "The highest energy at which Ba 5p holds most of the states is −12.50 eV, and the next band begins 0.05 eV above that.", "The remaining notes are on the crystal's structure and ground state.", "The ground state's moments on plutonium are the spins alone, without the orbital moments that spin–orbit coupling brings. The real moments on plutonium, and their order, may be quite different, or they may vanish."]}, "run_times": {"this_property": ["Our DFT code, r²SCAN+rVV10 single point with density of states, 2 runs (36 atoms, 48 k-points, 210-point k-mesh for the density of states, spin-polarised): 35 to 36 min each on 16 vCPUs (Intel Xeon).", "Of these, the runs added for the analysis of the shells (methods run: r²SCAN+rVV10) used 9.2 vCPU-hours.", "Of these, the runs added for the analysis of the band edges (methods run: r²SCAN+rVV10) used 9.6 vCPU-hours.", "A calculation may also rest on runs that weren't added for it."]}}